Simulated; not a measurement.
{"formula": "PdIrTeO6", "space_group": "P-31c", "property": "vacancy", "of": {"defect": "O vacancy", "charge": 0}, "method": {"name": "r²SCAN supercell, relaxed in a fixed cell", "program": "dft", "known_error": "In 25 pure metals the vacancy's energy was 0.3 eV from the measured one on average and up to 1.1 eV off, and O's in twelve oxides 0.8 eV and up to 1.9; no alloy or metallic compound was checked, and of magnetic compounds only two oxides, whose O vacancies were 0.3 and 0.9 eV too high."}, "notes": ["It is in a ferrimagnetic supercell of 72 atoms that repeats every 10.4 Å.", "In the compound the chemical potential of O is at most its element's, and wherever it is lower, the vacancy costs less by as much.", "The values leave out spin–orbit coupling.", "The remaining notes are on the crystal's structure and ground state.", "Without a U, r²SCAN can turn an insulating oxide or halide with moments into a metal.", "r²SCAN can give a metal moments that are too large, or that the real one lacks, and can choose the wrong order."], "values": {"formation_energy_with_its_atom_put_in_its_element_eV": 2.59, "the_same_with_no_atom_moved_eV": 3.05, "element_as": "O₂ molecules", "change_of_net_moment_muB": 0.0}, "structure": {"cell": {"a": 5.199, "c": 9.028}, "sites": [["Pd", "2b", 0, 0, 0], ["Ir", "2c", "1/3", "2/3", 0.25], ["Te", "2d", "2/3", "1/3", 0.25], ["O", "12i", -0.0039, 0.3583, 0.1322]], "relaxed_in": "r²SCAN", "starting_structure": "a calculated one from the Alexandria database"}, "ground_state": {"method": "r²SCAN", "program": "dft", "energy_above_hull_meV_per_atom": 86, "magnetic_order": "ferrimagnetic"}, "notes_on_the_results": {"notes": ["A magnetic order or a slight distortion makes its O atoms unlike, and this is the cheapest that was calculated.", "Relaxing moves the nearest atoms: 1 Te by 0.19 Å inwards; 1 Ir by 0.05 Å inwards; 1 Pd by 0.04 Å outwards.", "A learned potential (PET-OMat) gave DFT its first guesses, and found no other low minimum by pushing the atoms around this vacancy. Also relaxed: another O, at the same energy (its largest move is Te's 0.22 Å); a third O, 0.01 eV higher (its largest move is Te's 0.22 Å).", "The remaining notes are on the crystal's structure and ground state.", "Spin–orbit coupling takes the ground state's density of states at the Fermi level from 0.34 to 0.26 per eV per atom."]}, "run_times": {"this_property": ["The learned potential PET-OMat, relaxations of a supercell with a vacancy (71 atoms, 3 defect positions): 57 s on 16 vCPUs (Intel Xeon).", "r²SCAN relaxation in a fixed cell, 4 runs (3×3×3 k-mesh, spin-polarised): from 2.5 min (72 atoms, 6 steps) to 4.2 min (71 atoms, 8 steps) on 16 vCPUs, summing to 14 min.", "r²SCAN single point, 8 runs (spin-polarised): from 10 s (18 atoms, 108 k-points) to 13 min (71 atoms, 6×6×6 k-mesh) on 16 vCPUs (AMD EPYC), summing to 41 min.", "Together these used 15 vCPU-hours.", "Its runs, timed or not, include those on the perfect crystal, but not any shared ones behind its element's energy."]}}